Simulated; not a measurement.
{"series": "Loss of F from M(MeCp)F3 as a radical, in the gas", "what_changes": "the central atom, M", "about": "These values are gathered from the members' own records, and the series may have further members that aren't given here. A pair of members is compared in the methods that have both. The methods disagree on it if two put it in opposite orders, each by more than any stated margin, and it's otherwise too close to tell if one is within that margin. Signs are counted likewise. A percentage is null where the mean size is within the margin. Agreement between methods doesn't show that they're right.", "quantities": [{"quantity": "the reaction's enthalpy at 298 K, in kJ/mol", "methods_and_checks": ["Single points, in Gaussian bases, on PBE0-D3(BJ) structures, with shared vibrational and spin–orbit terms. CCSD(T) is in a triple-zeta basis, with MP2's correction to quadruple zeta. A member may never have been made. The check that follows covers only the members that are marked as within it. On 30 measured transition metals' bond enthalpies (nearly all to F, Cl or methyl, and none of them to Zr or Hf), ωB97M-V is off by a mean of 18 kJ/mol (4.8%), and passes the marks that were set beforehand."], "members": [{"member": "Ti(MeCp)F3", "note": "It's within the check.", "ωB97M-V": 506.4, "PBE0-D3(BJ)": 506.8, "r²SCAN-D4": 549.6, "ωB97M(2)": 522.4, "CCSD(T)": 521.9}, {"member": "Zr(MeCp)F3", "ωB97M-V": 627.5, "PBE0-D3(BJ)": 611.8, "r²SCAN-D4": 627.5, "ωB97M(2)": 625.5, "CCSD(T)": 624.7}, {"member": "Hf(MeCp)F3", "ωB97M-V": 652.8, "PBE0-D3(BJ)": 633.6, "r²SCAN-D4": 648.8, "ωB97M(2)": 648.5, "CCSD(T)": 658.1}], "agreement": {"margin": 4.0, "all methods": {"on_each_member's_sign": {"agree": 3, "disagree": 0}, "on_each_pair's_order": {"agree": 3, "disagree": 0}}, "PBE0-D3(BJ) against ωB97M-V": {"on_each_member's_sign": {"agree": 3, "disagree": 0}, "on_each_pair's_order": {"agree": 3, "disagree": 0}, "mean_difference": -11.5, "mean_absolute_difference_as_percent_of_the_mean_size": 2.0, "mean_absolute_difference_in_changes_between_members_as_percent_of_their_mean_size": 13.4}, "r²SCAN-D4 against ωB97M-V": {"on_each_member's_sign": {"agree": 3, "disagree": 0}, "on_each_pair's_order": {"agree": 3, "disagree": 0}, "mean_difference": 13.1, "mean_absolute_difference_as_percent_of_the_mean_size": 2.6, "mean_absolute_difference_in_changes_between_members_as_percent_of_their_mean_size": 32.2}, "ωB97M(2) against ωB97M-V": {"on_each_member's_sign": {"agree": 3, "disagree": 0}, "on_each_pair's_order": {"agree": 3, "disagree": 0}, "mean_difference": 3.23, "mean_absolute_difference_as_percent_of_the_mean_size": 1.2, "mean_absolute_difference_in_changes_between_members_as_percent_of_their_mean_size": 13.9}, "CCSD(T) against ωB97M-V": {"on_each_member's_sign": {"agree": 3, "disagree": 0}, "on_each_pair's_order": {"agree": 3, "disagree": 0}, "mean_difference": 6.0, "mean_absolute_difference_as_percent_of_the_mean_size": 1.3, "mean_absolute_difference_in_changes_between_members_as_percent_of_their_mean_size": 12.5}}}, {"quantity": "the length of the bond that breaks, in Å", "methods_and_checks": ["Relaxed in PBE0-D3(BJ), in the DFT code. On 33 measured gas-phase bond lengths, PBE0-D3(BJ) is off by a mean of 0.009 Å (0.5%), and passes the marks that were set beforehand."], "members": [{"member": "Ti(MeCp)F3", "PBE0-D3(BJ)": 1.774}, {"member": "Zr(MeCp)F3", "PBE0-D3(BJ)": 1.914}, {"member": "Hf(MeCp)F3", "PBE0-D3(BJ)": 1.907}]}]}